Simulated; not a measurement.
{"formula": "Ni3Sn4", "space_group": "C2/m", "property": "relaxed structure and ground state", "method": {"name": "AM05", "program": "VASP 6.6.1", "in_general": "The crystal is relaxed with density functional theory in VASP, a plane-wave PAW code, using AM05, a GGA functional, with spin. DFT starts from a learned potential's guess (PET-MAD or PET-OMat) where that lies near the starting structure, and from the starting structure too where the guess goes far. A few collinear magnetic orders are tried wherever a moment survives, and the relaxation keeps the starting symmetry unless such an order lowers it. All this is at 0 K, for perfectly ordered crystals, without zero-point energy, spin–orbit coupling, a Hubbard U or long-range dispersion forces. VASP gives the energies, forces and stresses, and our own optimiser moves the atoms and the cell, with the stress corrected for the finite cutoff."}, "values": {"volume_Å3_per_atom": 17.4, "density_g_per_cm3": 8.88, "formation_energy_eV_per_atom": -0.287, "band_gap_eV": 0.0, "magnetic_order": "none"}, "structure": {"cell": {"a": 12.079, "b": 4.036, "c": 5.184, "beta": 105.49}, "sites": [["Ni", "2a", 0, 0, 0], ["Ni", "4i", 0.2156, 0, 0.336], ["Sn", "4i", 0.1713, 0, 0.8106], ["Sn", "4i", 0.4278, 0, 0.6875]], "relaxed_in": "AM05", "starting_structure": "a measured one from the Crystallography Open Database", "before_relaxation": {"space_group": "C2/m", "cell": {"a": 12.214, "b": 4.06, "c": 5.219, "beta": 105}, "sites": [["Ni", "2a", 0, 0, 0], ["Ni", "4i", 0.2147, 0, 0.3369], ["Sn", "4i", 0.1718, 0, 0.8123], ["Sn", "4i", 0.4286, 0, 0.6864]]}}, "measured": ["Measured at an unlisted temperature: a = 12.214 Å, b = 4.060 Å, c = 5.219 Å and β = 105.00° (Jeitschko and Jaberg, Acta Crystallographica B 38, 598, 1982; COD 2106093). The relaxed volume is 2.6% smaller. In the measured cell, the relaxed fractional coordinates put every atom within 0.02 Å of its measured place."], "notes_on_the_results": {"notes": ["Relaxed Ni₃Sn₄: space group C2/m, 7 atoms in the primitive cell, 17.40 Å³ per atom, 8.88 g/cm³", "Neighbours: Ni1 has 6 Sn (2 at 2.52 and 4 at 2.59 Å) and 2 Ni at 2.72 Å. Ni2 has 3 Ni (2 at 2.63 and 1 at 2.72 Å) and 7 Sn at 2.63 to 2.72 Å. Sn1 has 5 Ni at 2.52 to 2.66 Å and 5 Sn (2 at 3.09, 2 at 3.24 and 1 at 3.33 Å). Sn2 has 5 Ni (2 at 2.59, 2 at 2.64 and 1 at 2.72 Å) and 5 Sn (1 at 2.94, 3 at 3.24 and 1 at 3.33 Å).", "Formation energy: −0.287 eV per atom, from ferromagnetic fcc Ni (space group Fm-3m) and grey Sn (space group Fd-3m).", "Magnetism: no moments. No lower state came from starting with parallel spins.", "Band gap (AM05): none, so it is a metal. The density of states at the Fermi level, averaged over about 0.1 eV, is 0.39 per eV per atom."]}, "run_times": {"this_calculation": ["VASP, AM05 single point, 4 runs (7 atoms): from 33 s (200 k-points, light settings) to 2.9 min (200 k-points, spin-polarised, light settings) on 16 vCPUs, summing to 6.6 min.", "The learned potential PET-OMat, finite-difference Hessian to precondition DFT's relaxation, 2 runs (7 atoms): 6 to 7 s each on 4 vCPUs (AMD EPYC).", "VASP, AM05 relaxation, 2 runs (7 atoms): 2.7 min (160 k-points, 4 steps) and 5.1 min (420 k-points, 3 steps) on 16 vCPUs.", "VASP, AM05 single point with band energies (7 atoms, 420 k-points, bands at 282 k-points): 5.3 min on 16 vCPUs (AMD EPYC).", "Together these used 5.3 vCPU-hours."]}}